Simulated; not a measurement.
{"formula": "La2Ni7", "space_group": "P6_3/mmc", "property": "plasma frequency and Fermi velocity", "method": {"name": "r²SCAN", "program": "The DFT code and BoltzTraP2 26.3.1", "known_error": "In our tests on 28 metals, its plasma frequencies missed the measured ones by 13% in the median and were mostly too high, most of all in the magnets Fe and FeSn, at 1.7 and 2.6 times the measured."}, "notes": ["BoltzTraP2 interpolated the bands from 280 irreducible k-points. The sums over the Fermi surface are at 300 K, without spin–orbit coupling. The plasma frequency is Drude's, unscreened. All electrons are taken to have one mean free path λ, which isn't calculated. Correlations that make electrons heavier are left out.", "These are the figures of the magnetic order that is given, and can change much with that order.", "The remaining notes are on the crystal's structure and ground state.", "r²SCAN can give a metal moments that are too large, or that the real one lacks, and can choose the wrong order."], "caution": "The crystal's structure or ground state is in some doubt; see the notes after the results.", "values": {"plasma_frequency_eV": 2.17, "rms_fermi_velocity_1e5_m_per_s": 2.01, "resistivity_times_mean_free_path_1e-16_ohm_m2": 23.4, "lowest_plasma_frequency_eV": 1.55, "highest_plasma_frequency_eV": 2.42, "resistivity_times_mean_free_path_along_best_axis_1e-16_ohm_m2": 19.0, "resistivity_times_mean_free_path_along_worst_axis_1e-16_ohm_m2": 42.9, "spin_polarisation_of_current_percent": 4}, "structure": {"cell": {"a": 4.99, "c": 24.479}, "sites": [["La", "4f", "1/3", "2/3", 0.0308], ["La", "4f", "1/3", "2/3", 0.174], ["Ni", "2a", 0, 0, 0], ["Ni", "4e", 0, 0, 0.1693], ["Ni", "4f", "1/3", "2/3", 0.6684], ["Ni", "6h", 0.833, 0.666, 0.25], ["Ni", "12k", 0.1659, 0.3318, 0.5881]], "relaxed_in": "r²SCAN", "starting_structure": "a measured one from the Crystallography Open Database"}, "ground_state": {"method": "r²SCAN", "program": "dft", "energy_above_hull_meV_per_atom": 0, "magnetic_order": "ferromagnetic", "kind_of_order_is_decided_in_this_method": false}, "notes_on_the_results": {"notes": ["The plasma frequency is 2.42 eV in the ab plane and 1.55 along c, with a root mean square of 2.17.", "The resistivity times λ is 19.0 × 10⁻¹⁶ Ω m² in the ab plane and 42.9 along c, with a harmonic mean of 23.4.", "The mean plasma frequency is 1.56 eV for the majority spin and 1.50 eV for the minority spin, which add in squares. In these sums the two spins have 0.21 and 0.44 states per eV and atom, with root-mean-square velocities of 2.56 and 1.69 × 10⁵ m/s. With one relaxation time, the current's spin polarisation is 4%, in favour of the majority spin.", "The remaining notes are on the crystal's structure and ground state.", "The magnetic order is undecided, since the lowest states are too close to rank with confidence."]}, "run_times": {"this_property": ["r²SCAN single point with band energies, 15 runs (36 atoms, 200 k-points, spin-polarised): from 91 s (bands at 28 k-points) to 5.3 min (bands at 94 k-points) on 16 vCPUs, summing to 46 min.", "BoltzTraP2, band interpolation and Boltzmann transport, 4 runs (36 atoms, 52 bands): from 7 s (28 irreducible k-points) to 9 s (280 irreducible k-points) on 4 vCPUs (Intel Xeon), summing to 30 s.", "Together these used 12 vCPU-hours."]}}